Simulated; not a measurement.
{"formula": "Sr3LaFe2O8", "space_group": "Amm2", "property": "band gap and magnetic moments under pressure", "method": {"name": "r²SCAN+U (U = 2.5 eV on Fe), from cells of slightly less and more volume with the shape and atoms relaxed, at 0 K", "program": "dft", "known_error": "In our tests of r²SCAN on nine mostly stiff crystals without moments, the gap's dE/d ln V was on average 1.0 eV from the measured one and its dE/dP 7 meV per GPa, though a soft crystal's error per GPa can be many times that, and those tests say nothing of a magnet's slopes."}, "notes": ["The remaining notes are on the crystal's structure and ground state.", "In our tests on oxides, the gap in r²SCAN with a U missed measured ones by 0.5 eV on average, and was about as often too wide as too narrow.", "r²SCAN+U can choose the wrong magnetic order, or give one to a crystal that really has none."], "caution": "Some of these results are doubtful; see the notes after them.", "values": {"gap_slope_with_pressure_meV_per_GPa": -4.6, "gap_slope_with_log_volume_eV": 0.62, "least_direct_gap_slope_with_log_volume_eV": -1.64, "log_moment_slope_with_log_volume": 0.06, "hydrostatic_bulk_modulus_GPa": 135}, "structure": {"cell": {"a": 5.427, "b": 5.42, "c": 12.744}, "sites": [["Sr", "2a", 0, 0, 0], ["Sr", "2a", 0, 0, 0.2885], ["Sr", "2b", 0.5, 0, 0.4994], ["La", "2b", 0.5, 0, 0.7872], ["Fe", "2a", 0, 0, 0.6397], ["Fe", "2b", 0.5, 0, 0.145], ["O", "2a", 0, 0, 0.4856], ["O", "2a", 0, 0, 0.8031], ["O", "2b", 0.5, 0, 0.3087], ["O", "2b", 0.5, 0, 0.9682], ["O", "8f", 0.257, 0.247, 0.1451]], "relaxed_in": "r²SCAN+U (U = 2.5 eV on Fe)", "starting_structure": "a guess, made by putting other elements into another crystal's structure, and relaxing or resizing it with learned potentials"}, "ground_state": {"method": "r²SCAN+U", "program": "dft", "energy_above_hull_meV_per_atom": 7, "band_gap_eV": 0.19, "magnetic_order": "antiferromagnetic"}, "notes_on_the_results": {"notes": ["With 1% less and more volume (steps of 0.01 in ln V), and the shape and atoms relaxed, in the same magnetic order, the pressure changes by +1.39 and −1.31 GPa, which is a bulk modulus of 135 GPa. Each 1% of volume changes a by 0.33%, b by 0.34% and c by 0.33%.", "The r²SCAN+U gap changes by −5 meV when squeezed and by +7 meV when stretched, so dE/d ln V is 0.62 eV and dE/dP is −4.6 meV per GPa.", "The least direct gap changes by +17 meV when squeezed and by −16 meV when stretched, so its dE/d ln V is −1.64 eV and its dE/dP is 12.1 meV per GPa.", "The integral of the spin density's size, which is 0.65 μB per atom, changes by −0.06% when squeezed and by +0.06% when stretched, so d ln m/d ln V is 0.06.", "A slope of under 1 eV in the volume is within the method's error, so even its sign is unsure."]}, "run_times": {"this_property": ["r²SCAN+U relaxation in a fixed cell, 6 runs (28 atoms, 100 k-points, spin-polarised): from 32 s (1 step) to 98 s (6 steps) on 16 vCPUs (AMD EPYC), summing to 6.6 min.", "r²SCAN+U single point with band energies, 3 runs (28 atoms, 100 k-points, bands at 96 k-points, spin-polarised): 68 to 74 s each on 16 vCPUs (AMD EPYC), summing to 3.6 min.", "Together these used 2.7 vCPU-hours."]}}